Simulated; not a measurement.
{"formula": "CrCo5", "space_group": "Amm2", "property": "electric field gradients and quadrupole couplings", "method": {"name": "r²SCAN", "program": "dft", "known_error": "In our tests on 74 crystals, none a known magnet or with a U, 83 quadrupole couplings lay typically 10% from the measured ones, but small ones can be far off, and in four salts with nearly degenerate d orbitals Fe's Mössbauer splittings were mostly 1.6 to 3 times too large."}, "notes": ["The gradients are for atoms at rest. Vzz is the tensor's principal value of largest size. A coupling is the size of eQVzz/h, for the isotope's tabulated quadrupole moment Q (Stone, IAEA, INDC(NDS)-0833, 2021). A site's number counts its element's sites in the structure's order.", "The gradients are those of the magnetic state, whose order, uneven filling of the orbitals or slight distortion can give a site a gradient or an asymmetry that the structure's symmetry forbids. Where it makes a site's atoms differ, the largest is given. An NQR line leaves out the hyperfine field of that order, which would split it.", "The remaining notes are on the crystal's structure and ground state.", "r²SCAN puts the magnetic metals Cr, Fe and Co too low in energy beside many of their compounds, so one that has been made can seem unstable, most of all where that element is among its competing phases.", "r²SCAN can give a metal moments that are too large, or that the real one lacks, and can choose the wrong order."], "caution": "Some of these results are doubtful; see the notes after them.", "structure": {"cell": {"a": 3.999, "b": 2.505, "c": 13.004}, "sites": [["Cr", "2a", 0, 0, 0], ["Co", "2a", 0, 0, 0.3311], ["Co", "2a", 0, 0, 0.6688], ["Co", "2b", 0.5, 0, 0.112], ["Co", "2b", 0.5, 0, 0.4409], ["Co", "2b", 0.5, 0, 0.7777]], "relaxed_in": "r²SCAN", "starting_structure": "a calculated one from the Alexandria database"}, "values": {"sites": {"Cr": {"Vzz_1e21_V_per_m2": -0.37, "asymmetry": 0.44, "isotope": "53Cr", "quadrupole_coupling_size_MHz": 1.34, "highest_NQR_line_MHz": 0.694}, "Co1": {"Vzz_1e21_V_per_m2": -0.99, "asymmetry": 0.9, "Vzz_axis": "along a", "isotope": "59Co", "quadrupole_coupling_size_MHz": 10.0, "highest_NQR_line_MHz": 1.96}, "Co2": {"Vzz_1e21_V_per_m2": 1.52, "asymmetry": 0.84, "Vzz_axis": "along c", "isotope": "59Co", "quadrupole_coupling_size_MHz": 15.5, "highest_NQR_line_MHz": 3.06}, "Co3": {"Vzz_1e21_V_per_m2": -0.37, "asymmetry": 0.04, "Vzz_axis": "along b (towards a neighbouring Co)", "isotope": "59Co", "quadrupole_coupling_size_MHz": 3.74, "highest_NQR_line_MHz": 0.801}, "Co4": {"Vzz_1e21_V_per_m2": 1.22, "asymmetry": 0.94, "Vzz_axis": "along a", "isotope": "59Co", "quadrupole_coupling_size_MHz": 12.4, "highest_NQR_line_MHz": 2.4}, "Co5": {"Vzz_1e21_V_per_m2": -0.21, "asymmetry": 0.24, "Vzz_axis": "along a", "isotope": "59Co", "quadrupole_coupling_size_MHz": 2.14, "highest_NQR_line_MHz": 0.457}}}, "ground_state": {"method": "r²SCAN", "program": "dft", "energy_above_hull_meV_per_atom": 166, "magnetic_order": "ferrimagnetic"}, "notes_on_the_results": {"notes": ["By Löwdin's projections, Co1's d orbitals hold 7.79 electrons, and dxy + dx²−y² − (dxz + dyz)/2 − dz² is 0.00, with z along the axis of Vzz; Co2's d orbitals hold 7.78 electrons, and dxy + dx²−y² − (dxz + dyz)/2 − dz² is +0.01, with z along the axis of Vzz; Co4's d orbitals hold 7.80 electrons, and dxy + dx²−y² − (dxz + dyz)/2 − dz² is +0.02, with z along the axis of Vzz. These counts move charge from anions to cations, so they compare only between sites with like neighbours, and to about 0.03 electron. A positive imbalance makes Vzz more positive, but uneven p orbitals, which aren't counted, often outweigh it.", "At Cr, a coarser mesh of k-points may change the gradient by up to a quarter, or by 0.04 × 10²¹ V/m² where it is small.", "Where the asymmetry is near 1, Vzz's sign and axis say little."]}, "run_times": {"this_property": ["r²SCAN single point with electric field gradients, 2 runs (6 atoms, spin-polarised): 96 s (2,750 k-points) and 2.7 min (6,500 k-points) on 16 vCPUs (AMD EPYC).", "r²SCAN single point (6 atoms, 1,280 k-points, spin-polarised): 3.1 min on 4 vCPUs (AMD EPYC).", "Together these used 81 vCPU-minutes."]}}